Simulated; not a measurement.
{"formula": "La2NiRhO6", "space_group": "C2/m", "property": "orbital make-up of the electronic states", "method": {"name": "r²SCAN+U (U = 2.4 eV on Ni), with Löwdin's projections of the states", "program": "our DFT code", "known_error": "In our tests on eleven compounds of Cr to Ni, VASP's U, which acts on other orbitals than our DFT code's, gave the d states 1 to 9 points more of the valence edge, in one made the lowest empty state another band's, and moved the d states' centre up by up to 0.4 eV and the anion's p down by up to 0.6 in the five where those were compared, while another choice of orbitals often changes a share by 10 to 60% of itself."}, "notes": ["Our DFT code projects the states on free atoms' orbitals, made orthogonal by Löwdin's method, and our own script averages over energy, so counts and shares are approximate.", "A shell's centre is the mean energy of the middle 80% of its filled states, over all its element's atoms, and its marks are the means around their 10% and 90% points. Its count includes its share of the bonds, so a formally empty shell has one too.", "What a shell has below the lowest energy that is counted, as in the 2s bands of N, O and F, is left out, so its count can be short.", "Energies are from the Fermi level, and states are counted down to −12 eV. A shell may have gaps between its marks, so its centre is a mean and needn't be a level. Weight in a distant band can pull a mark far out, and the centre too.", "The U lowers the filled states of the shell that it acts on and raises the empty ones, so these figures depend on its size.", "Densities of states are of both spins, and are converged to about 5%, except beside narrow peaks and in dips. Those at the Fermi level are averaged over about 0.1 eV, so beside a steep edge they take in its tail.", "The rest of the states lies in shells that aren't named, such as most elements' outer s, or in no orbital, as between the atoms. Most metals' empty p shells aren't projected on, so their neighbours' counts and shares take in part of that weight.", "The d shell of La is wide enough to take in part of the neighbours' states, so its weight in the filled states and at the Fermi level can be too high.", "The f shell of La is empty in the free atom, so its count is mixed in from other states, and its weight in the filled states and at the Fermi level depends much on the projection.", "The remaining notes are on the crystal's structure and ground state.", "r²SCAN+U can choose the wrong magnetic order, or give one to a crystal that really has none."], "caution": "The crystal's structure or ground state is in some doubt; see the notes after the results.", "values": {"filled_shells": {"La 5d": {"electrons_per_atom": 1.1, "centre_eV": -3.68, "lower_mark_eV": -5.8, "upper_mark_eV": -1.3}, "La 4f": {"electrons_per_atom": 0.2, "centre_eV": -2.73, "lower_mark_eV": -5.0, "upper_mark_eV": -0.9}, "Ni 3d": {"electrons_per_atom": 8.2, "centre_eV": -3.43, "lower_mark_eV": -5.9, "upper_mark_eV": -1.4}, "Rh 4d": {"electrons_per_atom": 6.9, "centre_eV": -3.43, "lower_mark_eV": -6.2, "upper_mark_eV": -0.3}, "O 2p": {"electrons_per_atom": 4.9, "centre_eV": -3.3, "lower_mark_eV": -5.8, "upper_mark_eV": -1.2}}, "states_at_the_fermi_level_per_eV_per_atom": 0.078, "mean_states_per_eV_per_atom_in_ranges_from_the_fermi_level": {"−1.5 to 0 eV": 0.52, "−0.3 to 0 eV": 0.4, "0 to 0.3 eV": 0.16, "0 to 1.5 eV": 0.067}, "shares_at_the_fermi_level_percent": {"Rh 4d": 55, "O 2p": 35, "La 5d": 4, "Ni 3d": 3, "La 4f": 1, "the rest": 2}, "states_at_the_fermi_level_per_eV_per_atom_of_its_element": {"La 5d": 0.017, "La 4f": 0.004, "Ni 3d": 0.027, "Rh 4d": 0.43, "O 2p": 0.045}}, "structure": {"cell": {"a": 9.726, "b": 5.463, "c": 5.611, "beta": 124.9}, "sites": [["La", "4i", 0.2508, 0, 0.7438], ["Ni", "2a", 0, 0, 0], ["Rh", "2d", 0, 0.5, 0.5], ["O", "4i", 0.2513, 0, 0.1627], ["O", "8j", 0.0512, 0.2509, 0.307]], "relaxed_in": "r²SCAN+U (U = 2.4 eV on Ni)", "starting_structure": "a calculated one from the Alexandria database"}, "ground_state": {"method": "r²SCAN+U", "program": "our DFT code", "energy_above_hull_meV_per_atom": 10, "magnetic_order": "ferromagnetic"}, "notes_on_the_results": {"notes": ["Within 1.5 eV of the Fermi level the density of states, per eV and atom and averaged over about 0.1 eV, is highest (1.01) at −1.45 eV. Within 1.5 eV of the Fermi level it is lowest (0.000) at +1.25 eV.", "The remaining notes are on the crystal's structure and ground state.", "The crystal lies 10 meV per atom above another structure of this formula, one from the Materials Project in space group P2_1/c.", "The electrons with a U may settle in several states, and this is the lowest that a search found in this cell.", "The crystal comes out as a metal with its U, which suits insulators: a U favours moments, and an order of charges or orbitals that would open a gap can be missed.", "The ground state leaves out spin–orbit coupling, which is strong on Rh, and can change or remove the moments, and with them the order and any gap."]}, "run_times": {"this_property": ["Our DFT code, r²SCAN+U single point with density of states (10 atoms, 9×9×9 k-mesh, 17×17×17 k-mesh for the density of states, spin-polarised): 67 s on 16 vCPUs (AMD EPYC)."]}}